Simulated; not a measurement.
{"formula": "Cs2LiCu3F12", "space_group": "R-3m", "property": "magnetic ground state among collinear orders", "method": {"name": "r²SCAN", "program": "dft", "known_error": "On insulators without a U in our tests, it told rightly whether a magnet has a net moment or is an antiferromagnet in 124 of 135, missed measured ordered moments by 0.4 μB on average, and gave an order to 9 of 22 that really have none. Its competing phases and elements may have used any of our builds. Put on one zero, their energies agreed within 0.13 meV per atom in nine of ten, but about one magnetic run in fifty ended in another state."}, "notes": ["The moments are spins alone, and a site's is that within a sphere whose radius is about 0.4 of its atom's shortest bond.", "A label such as F1 counts that element's sites, in the structure's order."], "caution": "Some of these results are doubtful; see the notes after them.", "values": {"magnetic_order": "antiferromagnetic", "kind_of_order_is_decided_in_this_method": true, "net_moment_μB_per_formula_unit": 0.0, "site_moments_μB": {"Cu": [1.16, -1.16], "F1": [0.21, -0.21, 0.0], "F2": [0.13, -0.13]}, "list_of_orders": [{"order": "the ground state's order (spins opposed in 2/3 of the Cu–Cu pairs at 3.56 Å, 1/3 at 6.17 Å and 2/3 at 6.24 Å)", "energy_meV_per_magnetic_atom": -81}, {"order": "spins opposed in 2/3 of the Cu–Cu pairs at 3.56 Å, 1/3 at 6.17 Å and 1/3 at 6.24 Å", "energy_meV_per_magnetic_atom": -81}, {"order": "spins opposed in 2/3 of the Cu–Cu pairs at 3.56 Å, 2/3 at 6.17 Å and 2/3 at 6.24 Å", "energy_meV_per_magnetic_atom": -80}, {"order": "spins opposed in 2/3 of the Cu–Cu pairs at 3.56 Å, 2/3 at 6.17 Å and 1/3 at 6.24 Å", "energy_meV_per_magnetic_atom": -80}, {"order": "parallel spins", "energy_meV_per_magnetic_atom": 0}]}, "structure": {"cell": {"a": 7.146, "c": 17.593}, "sites": [["Cs", "6c", 0, 0, 0.3715], ["Li", "3a", 0, 0, 0], ["Cu", "9d", 0.5, 0, 0.5], ["F", "18h", 0.1288, 0.8712, 0.1858], ["F", "18h", 0.1361, 0.8639, 0.9359]], "relaxed_in": "r²SCAN", "starting_structure": "a calculated one from the Alexandria database"}, "ground_state": {"method": "r²SCAN", "program": "dft", "energy_above_hull_meV_per_atom": 0}, "notes_on_the_results": {"notes": ["By their coarse meshes of k-points, the list's energies can be several meV off.", "Spins are opposed in 2/3 of the Cu–Cu pairs at 3.57 Å.", "This is the lowest state found from eight collinear starts. The list's distances and energies, per Cu, are from rougher runs with fewer k-points, on the structure relaxed from parallel spins. With the two compared states relaxed and with the full k-points, this state lies 95 meV per Cu below parallel spins. In rougher runs, whose k-points may differ, another magnetic order lies only 0.8 meV per Cu above the one that is given, and has a gap in r²SCAN that is about 0.4 eV narrower. The list leaves out further states, from −42 up.", "By our own fit to the orders' energies, the Cu–Cu pairs at 3.56 Å favour opposed spins, yet this order has 1/3 of them parallel. So a non-collinear order, which this search leaves out, is likely to be lower on the undistorted crystal, although this order's distortion can make up for that.", "In its magnetic order, a distortion shifts atoms by up to 0.05 Å, which is averaged out in the structure that is given.", "Without a U, the gap in r²SCAN of a compound with moments on an open d shell can be several times too narrow."]}}